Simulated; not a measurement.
{"molecule": "NbO(OMe)3", "what": "The cross section and rate for the ionisation of trimethoxooxoniobium by electrons, with its polarisability, in the gas", "formula": "C3H9NbO4", "ligands": {"OMe": "methoxo"}, "about": "Each species is calculated as one molecule in vacuum, in its lowest form found. Molecules are chosen to fill series, and some have never been made.", "series": ["The ions of MO(OMe)3, in the gas", "The ions of Nb(O)X3, in the gas", "The ions of NbO(OMe)ₙ, in the gas"], "method": {"structure": "The lowest form found of the neutral, a singlet, from starts that the learned potential OrbMol-v2 proposed. It was relaxed in ωB97X-D3(BJ), in PySCF.", "cross_section": "The binary-encounter-Bethe (BEB) model of Kim and Rudd (Phys. Rev. A 50, 3954), a formula with no fitted constant, on the binding and kinetic energies of Hartree–Fock orbitals from PySCF 2.15.1. Those are in def2-TZVP. The level with the largest share (98%) of the orbital that ωB97X-D3(BJ)'s ion lacks is moved to ωB97M-V's vertical ionisation energy, as is any that lies above that, and the others keep Hartree–Fock's energies, which are often too deep. The rates depend strongly on those levels, so they're rougher than the peak. It's the total over all the ions that a collision gives, but leaves out excitation followed by autoionisation. Orbitals of like energies are listed together. Atoms beyond Ne have that basis uncontracted, and SBKJC core potentials, after Huo and Kim (Chem. Phys. Lett. 319, 576). Ionisation from those cores is left out.", "on_G₀W₀'s_levels": "The same sum, on ωB97X-D3(BJ)'s orbitals in that basis, with their binding energies from PySCF's G₀W₀ (density-fitted, by analytic continuation), and with no level moved. Each estimates a band of the photoelectron spectrum, without spin–orbit coupling, though beyond about 20 eV a real band often breaks up into satellites. Levels that DFT puts deeper than 40 eV only keep DFT's energies, and are marked so. A level's make-up is Löwdin's, in the free atoms' orbitals.", "dipole_and_polarisability": "ωB97M-V without its VV10 term, in PySCF, with all electrons in x2c-TZVPPall and diffuse functions. The polarisability is the electronic part alone, from the dipole in small static fields."}, "checks_against_measurements": ["On 1 measured peak cross section of a transition metal's compound, BEB on Hartree–Fock's levels is off by 0.30 Å² (2.0%), but that is too few to judge. BEB on G₀W₀'s levels is off by 9.7%.", "The rates, and the cross sections away from the peak, aren't checked.", "On 23 measured first photoelectron bands of transition metals' compounds (mostly closed shells), G₀W₀ is off by a mean of 0.25 eV (2.6%) and at most 0.7 eV, which passes the limit of 5% that was set beforehand. Their deeper levels aren't checked.", "On 16 measured polarisabilities (of hydrides, halides, three metallocenes and OsO4), ωB97M-V is off by a mean of 0.31 Å³ (3.6%), which passes the limit of 6% that was set beforehand, as do its trends. It had no case like this one, so this counts as unchecked."], "vertical_ionisation_energy_eV": {"ωB97M-V": 10.29, "PBE0-D3(BJ)": 9.73, "r²SCAN-D4": 9.32, "B2GP-PLYP-D3(BJ)": 10.17}, "Hartree–Fock_orbitals_[binding_eV,kinetic_eV,electrons]": [[12.0, 54.3, 2, "moved to the ionisation energy"], [12.2, 53.4, 4], [12.5, 55.8, 2], [13.0, 53.4, 4], [13.5, 46.2, 4], [14.4, 56.2, 2], [16.8, 47.5, 2], [16.9, 34.6, 6], [17.2, 44.2, 4], [17.6, 43.9, 6], [24.9, 43.6, 6], [32.3, 81.9, 2], [36.0, 71.7, 6], [48.8, 45.5, 6], [77.9, 31.0, 2], [307.0, 436.1, 6], [559.3, 794.4, 8]], "BEB_cross_section_Å²": {"12 eV": 0.152, "15 eV": 1.27, "20 eV": 4.42, "30 eV": 10.0, "50 eV": 15.3, "70 eV": 17.1, "100 eV": 17.4, "200 eV": 14.6, "500 eV": 9.01, "1000 eV": 5.56}, "its_peak": {"eV": 90, "Å²": 17.4}, "BEB_rate_coefficient_for_Maxwellian_electrons_m³_per_s": {"kT = 2 eV": {"value": 1.8e-16, "with_the_methods'_highest_and_lowest_ionisation_energies": [1.8e-16, 2.4e-16]}, "kT = 3 eV": {"value": 1.9e-15, "with_the_methods'_highest_and_lowest_ionisation_energies": [1.9e-15, 2.2e-15]}, "kT = 5 eV": {"value": 1.6e-14, "with_the_methods'_highest_and_lowest_ionisation_energies": [1.6e-14, 1.7e-14]}, "kT = 10 eV": {"value": 9.7e-14, "with_the_methods'_highest_and_lowest_ionisation_energies": [9.7e-14, 1e-13]}}, "on_G₀W₀'s_levels": {"G₀W₀_levels_[binding_eV,kinetic_eV,electrons,make-up]": [[10.6, 57.8, 6, "75% O 2p"], [10.9, 59.7, 2, "77% O 2p"], [11.5, 54.7, 4, "74% O 2p"], [12.2, 49.1, 4, "52% O 2p, 22% Nb 4d"], [12.6, 57.2, 2, "56% O 2p"], [15.3, 46.4, 2, "48% O 2p, 31% C 2p"], [15.6, 33.0, 6, "49% C 2p, 24% H 1s"], [15.7, 41.1, 6, "38% O 2p, 34% C 2p"], [15.9, 47.9, 4, "45% O 2p, 27% C 2p"], [22.1, 45.8, 6, "36% C 2s, 31% H 1s"], [26.3, 83.7, 2, "80% O 2s"], [30.4, 71.8, 6, "65% O 2s"], [43.1, 45.1, 6, "93% Nb 4p", "DFT's"], [68.0, 31.0, 2, "96% Nb 4s", "DFT's"], [280.9, 435.6, 6, "99% C 1s", "DFT's"], [522.9, 793.8, 8, "100% O 1s", "DFT's"]], "BEB_cross_section_Å²": {"12 eV": 0.468, "15 eV": 2.31, "20 eV": 6.55, "30 eV": 12.9, "50 eV": 18.7, "70 eV": 20.4, "100 eV": 20.4, "200 eV": 17.0, "500 eV": 10.3, "1000 eV": 6.33}, "its_peak": {"eV": 84, "Å²": 20.6}, "BEB_rate_coefficient_for_Maxwellian_electrons_m³_per_s": {"kT = 2 eV": 3.5e-16, "kT = 3 eV": 3.2e-15, "kT = 5 eV": 2.3e-14, "kT = 10 eV": 1.3e-13}, "agreement": "Its first level, at 10.49 eV, is 2% above ωB97M-V's vertical ionisation energy. Its peak is 18% above that on Hartree–Fock's levels, and its rate at kT = 3 eV is 67% above theirs."}, "in_ωB97M-V": {"dipole_moment_D": 0.56, "mean_polarisability_Å³": 14.3}, "atoms_in_ωB97X-D3(BJ)_Å": "Nb 0.000 0.000 0.000; O 0.911 -0.577 -1.314; C 2.583 0.371 1.670; O 1.199 0.411 1.405; H 3.143 -0.016 0.801; H 2.777 -0.281 2.538; H 2.947 1.385 1.905; C -1.078 2.331 -1.730; O -0.931 1.546 -0.567; H -2.138 2.352 -2.033; H -0.477 1.924 -2.562; H -0.751 3.364 -1.526; C -1.571 -2.671 0.158; O -1.209 -1.358 0.522; H -1.416 -3.351 1.012; H -0.967 -3.027 -0.695; H -2.637 -2.699 -0.124", "run_times": ["ωB97X-D3(BJ) relaxations of a neutral species, with its vibrations, and its single points in four functionals and with spin–orbit coupling, and its ions at that structure, its Hartree–Fock orbitals and its dipole in small fields, in PySCF (17 atoms): 1,734 s on 8 vCPUs (AMD EPYC).", "ωB97X-D3(BJ) single points of a neutral and its cation, with the neutral's Hartree–Fock orbitals and G0W0 levels, in PySCF (17 atoms): 140 s on 8 vCPUs (AMD EPYC)."]}